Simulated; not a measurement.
{"formula": "RhSbSe", "space_group": "Pmn2_1", "property": "electric field gradients and quadrupole couplings", "method": {"name": "r²SCAN", "program": "dft", "known_error": "In our tests on 74 crystals, 83 quadrupole couplings of various elements lay typically 10% from the measured ones, and within 25% four times in five, though small ones can be far off."}, "notes": ["The gradients are for atoms at rest. Vzz is the tensor's principal value of largest size. A coupling is the size of eQVzz/h, for the isotope's tabulated quadrupole moment Q (Stone, IAEA, INDC(NDS)-0833, 2021).", "Spin–orbit coupling is left out, which can move the gradients at and beside Sb. In our tests it moved some heavy elements' by next to nothing, and Bi's in Bi₂Se₃ by over half."], "caution": "Some of these results are doubtful; see the notes after them.", "structure": {"cell": {"a": 3.895, "b": 5.142, "c": 6.226}, "sites": [["Rh", "2a", 0, 0.2431, 0], ["Sb", "2a", 0, 0.4635, 0.372], ["Se", "2a", 0, 0.0481, 0.6276]], "relaxed_in": "r²SCAN", "starting_structure": "a calculated one from the Alexandria database"}, "values": {"sites": {"Rh": {"Vzz_1e21_V_per_m2": 1.54, "asymmetry": 0.77}, "Sb": {"Vzz_1e21_V_per_m2": 35.0, "asymmetry": 0.17, "Vzz_axis": "towards a neighbouring Se", "isotope": "121Sb", "quadrupole_coupling_size_MHz": 459, "highest_NQR_line_MHz": 137}, "Se": {"Vzz_1e21_V_per_m2": -13.4, "asymmetry": 0.82}}}, "ground_state": {"method": "r²SCAN", "program": "dft", "energy_above_hull_meV_per_atom": 13, "magnetic_order": "none"}, "notes_on_the_results": {"notes": ["By Löwdin's projections, Sb's p orbital along the axis of Vzz holds 0.81 electrons, and the two across it 1.12 each on average. These counts move charge from anions to cations, so they compare only between sites with like neighbours, and to about 0.03 electron. In our tests such counts followed large changes of a gradient, but not always those of about 10%.", "At Rh and Se, a coarser mesh of k-points may change the gradient by up to a quarter, or by 0.04 × 10²¹ V/m² where it is small.", "Where the asymmetry is near 1, Vzz's sign and axis say little.", "The remaining notes are on the crystal's structure and ground state.", "The crystal lies 13 meV per atom above another structure of this formula, one from the Materials Project in space group P2_13."]}, "run_times": {"this_property": ["r²SCAN single point with electric field gradients (6 atoms, 3,240 k-points): 23 s on 16 vCPUs (AMD EPYC).", "r²SCAN single point with electric field gradients (6 atoms, 1,512 k-points): 67 s on 4 vCPUs (Intel Xeon).", "r²SCAN single point (6 atoms, 704 k-points): 54 s on 4 vCPUs (Intel Xeon).", "Together these used 14 vCPU-minutes."]}}